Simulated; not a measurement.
{"what": "The least recoil energy that knocks H off a surface, as in sputtering and in the ion step of plasma atomic layer etching", "surface": "bare Cu(111), then modified (added H: 18 in the cell, or 27.3 per nm²)", "kick": "It's given to the H atom, along the outward normal.", "series": "Other records change the material, its ending, the modifier, its coverage, the kicked atoms or the angle.", "method": "Born–Oppenheimer molecular dynamics in plane-wave PAW DFT, with r²SCAN in VASP, a cutoff of 400 eV and no dipole correction. It has a shifted 2×2 mesh, Gaussian smearing of 0.2 eV, whose free energy it follows, and the PAW files Cu and H.", "search": "The kicked atoms are given one common velocity, and the rest start still, at 0 K. Velocity Verlet moves them on VASP's forces, with no thermostat and a time step that keeps each move under about 0.1 Å. As bonds stretch, the electrons are solved again from spin-polarised starts, and a lower state is taken. A trial near the threshold then goes back to about where that state became the lower. The energy that it still gains is added to the outward motion of the kicked atoms and their ligands. A trial ends once the leading atom has turned back, or has come clear, with whatever it carries, by 2.5 Å more than the covalent radii's sum and at least 4 Å, or by 0.8 Å less once it's over the whole slab and pulled by under 0.2 eV/Å. One that does neither in 1.6 ps or 700 steps, or that nears the slab's next image, counts as not leaving. One that is clear counts as leaving if it has energy to spare. That is its kinetic energy along the normal, less the binding that remains and the numerical drift of the total energy, of which a hot molecule, or one with atoms that weren't kicked, is charged only its rise's share. The binding comes from the slab and the fragment calculated apart, each neutral and as it stands. Kicks are tried until one that takes it off and one that doesn't lie within 6%. That assumes that a stronger kick never does less, which can fail where the atom runs into others or can take them with it. Where that seemed likely, a weaker kick was tried too.", "limits": "This is one site and one direction, and counts only the first flight. What leaves is taken to be neutral, and the electrons stay in their lowest state that was found. Their total spin is free to change, which a real flight may be too quick for, and would then cost more. There are no vibrations, which would spread the threshold, and no spin–orbit coupling, which would lower it for a heavy open-shell atom. It isn't the ion energy at which sputtering begins, since an ion passes on only part of its energy, and that has to be turned outwards.", "check_against_measurements": "Three thresholds in r²SCAN were checked against electron-beam damage. A threshold's largest part is the energy to free an atom, which was checked by 24 elements' cohesive energies, without zero-point or spin–orbit terms. In r²SCAN those are a mean of 0.36 eV (6%) off, and the differences between elements 0.51 eV (25%), of which 94% have the right sign. The three thresholds meet the marks that were set beforehand, but those differences miss theirs, of 20%, so a comparison between elemental solids is rough. Its bonds to other elements weren't checked.", "slab": "Cu₆₀H₁₈, over 66 Å². The slab was cut from the bulk crystal, with 5 atomic layers. The lowest 2 are held at the bulk's places. The modified layer is the lowest, in r²SCAN+rVV10 in our DFT code, of those that learned potentials proposed after 20,663 trial structures. A plasma leaves a layer that is less ordered, and often thicker. Its lattice is r²SCAN+rVV10's, from our DFT code. Its free atoms were relaxed in r²SCAN in VASP, to a largest force of 0.03 eV/Å.", "threshold_in_r²SCAN": {"eV": 2.66, "between_eV": [2.544, 2.684], "found": "where the spare energy vanishes, by interpolation", "the_H_leaves_just_above_it_as": "H", "ratio_to_the_frozen_removal_energy": 1.06}, "the_kicked_atoms": {"about": "In r²SCAN, before the kick. Bonds are judged by distance, up to 1.25 times the covalent radii's sum, but none is counted between a compound's cations, and only one for an H on a non-metal. Bader's charges scatter by about 0.1 e between like atoms.", "kicked_mass_Da": 1.0, "depth_of_the_H_under_the_highest_atom_Å": 0.0, "bonds_to_the_rest_Å": {"H–Cu": [1.64, 1.71, 1.71]}, "Bader_charges_e": {"the_kicked_H": -0.24, "mean_of_the_atoms_that_hold_it": {"Cu": 0.33}}}, "frozen_removal_energy": {"about": "The energy to take the kicked atoms far away with every atom frozen, theirs and the slab's, as single points on the r²SCAN structure. The slab and the free atoms are each neutral, and each the lowest that a few starting spins led to. The other methods start from r²SCAN's electronic states, and only rVV10 has long-range dispersion. Nothing relaxes, so it's more than a desorption energy.", "eV": {"r²SCAN": 2.51, "r²SCAN+rVV10": 2.55, "PBEsol": 2.61, "RPBE": 2.17}, "the_methods": "agree that it costs energy", "spread_eV": 0.44, "spread_%_of_r²SCAN's": 17.5, "moments_in_r²SCAN_μB": {"free H": 1, "the slab that is left": 0.0}}, "trials_in_r²SCAN": [{"kick_eV": 2.544, "outcome": "H comes clear, but would fall back", "after_fs": 39, "steps_calculated": 41, "highest_rise_Å": 2.88, "spare_eV": -0.14, "gained_by_changes_of_spin_state_eV": 0.03, "drift_of_the_total_energy_%_of_the_kick": 5.3}, {"kick_eV": 2.684, "outcome": "H leaves", "after_fs": 26, "steps_calculated": 35, "highest_rise_Å": 2.8, "binding_that_remains_eV": 0.05, "spare_eV": 0.03, "gained_by_changes_of_spin_state_eV": 0.03, "drift_of_the_total_energy_%_of_the_kick": 4.8}, {"kick_eV": 3.813, "outcome": "H leaves", "after_fs": 13, "steps_calculated": 31, "highest_rise_Å": 2.57, "kinetic_energy_along_the_normal_eV": 1.4, "binding_that_remains_eV": 0.06, "spare_eV": 1.25, "gained_by_changes_of_spin_state_eV": 0.01, "drift_of_the_total_energy_%_of_the_kick": 2.2}], "the_slowest_flight_that_left": {"about": "In r²SCAN, after the kick of 2.684 eV. The rise, the kinetic energy and the pull are along the normal, for the centre of mass of the kicked atoms with any ligands that hung on them, less any that have broken away. Their moment is that within the PAW spheres, which hold only part of it.", "columns": ["fs", "rise_Å", "kinetic_energy_eV", "the_cell's_potential_energy_eV", "pull_back_eV_per_Å", "moment_μB"], "rows": [[2.45, 0.54, 2.16, 0.54, 1.71, 0.0], [5.42, 1.06, 1.16, 1.53, 1.9, 0.0], [9.63, 1.57, 0.54, 2.08, 0.69, 0.3], [15.15, 2.05, 0.32, 2.24, 0.28, 0.35], [21.57, 2.51, 0.23, 2.38, 0.11, 0.37]], "hardest_pull_eV_per_Å": 1.97, "at_a_rise_of_Å": 0.89, "as_H_comes_clear": {"angle_from_the_normal_deg": 36, "kinetic_energy_of_its_sideways_motion_eV": 0.11, "kinetic_energy_of_the_slab_eV": 0.06, "largest_move_of_an_atom_of_the_slab_Å": 0.64}}, "least_energy_of_a_particle_that_could_give_the_kick": {"about": "By the kinematics of one elastic head-on collision, from the r²SCAN threshold. They hold only for one direct hit from behind the atom, as by an electron that has crossed a thin foil, and aren't thresholds for a plasma's ions.", "an_ion_eV": {"He": 4.14, "Ne": 14.7, "Ar": 27.7, "Kr": 56.6, "Xe": 88.0}, "an_electron_keV": 1.22}, "tests_of_the_method": {"The frozen removal energy in r²SCAN on a shifted 4×4 mesh": {"eV": 2.53, "difference_eV": 0.02, "difference_%": 0.8}}, "structure": {"about": "In Å, with atoms counted from 0.", "cell": [[8.721, 0.0, 0.0], [-4.36, 7.553, 0.0], [0.0, 0.0, 23.6]], "symbols": ["Cu", "Cu", "Cu", "Cu", "Cu", "Cu", "Cu", "Cu", "Cu", "Cu", "Cu", "Cu", "Cu", "Cu", "Cu", "Cu", "Cu", "Cu", "Cu", "Cu", "Cu", "Cu", "Cu", "Cu", "Cu", "Cu", "Cu", "Cu", "Cu", "Cu", "Cu", "Cu", "Cu", "Cu", "Cu", "Cu", "Cu", "Cu", "Cu", "Cu", "Cu", "Cu", "H", "H", "H", "H", "H", "H", "H", "H", "H", "Cu", "Cu", "Cu", "Cu", "Cu", "Cu", "Cu", "Cu", "Cu", "Cu", "Cu", "Cu", "Cu", "Cu", "Cu", "Cu", "Cu", "Cu", "H", "H", "H", "H", "H", "H", "H", "H", "H"], "positions": [[-1.454, 2.518, 2.0], [-1.454, 5.035, 2.0], [-3.634, 6.294, 2.0], [0.727, 1.259, 2.0], [0.727, 3.776, 2.0], [2.907, 0.0, 2.0], [2.907, 2.518, 2.0], [2.907, 5.035, 2.0], [0.727, 6.294, 2.0], [5.087, 1.259, 2.0], [5.087, 3.776, 2.0], [7.267, 0.0, 2.0], [-0.727, 1.259, 4.056], [-0.727, 3.776, 4.056], [-2.907, 5.035, 4.056], [1.454, 0.0, 4.056], [1.454, 2.518, 4.056], [-0.727, 6.294, 4.056], [3.634, 1.259, 4.056], [3.634, 3.776, 4.056], [1.454, 5.035, 4.056], [5.814, 0.0, 4.056], [5.814, 2.518, 4.056], [3.634, 6.294, 4.056], [-0.006, -0.012, 6.155], [-0.001, 2.508, 6.189], [2.177, 1.248, 6.158], [4.363, -0.015, 6.149], [4.357, 2.496, 6.152], [6.533, 1.238, 6.142], [-3.619, 6.288, 8.259], [0.721, 1.253, 8.261], [2.884, -0.029, 8.262], [0.703, 6.289, 8.267], [5.087, 1.249, 8.275], [7.27, 0.01, 8.262], [-4.329, 4.937, 10.749], [0.02, -0.097, 10.52], [-2.137, 6.203, 10.413], [0.06, 4.963, 10.522], [4.417, -0.081, 10.739], [2.227, 6.2, 11.214], [3.585, 3.819, 9.27], [-0.674, 3.665, 11.291], [5.692, -2.543, 9.214], [3.619, -1.393, 11.364], [5.801, -0.007, 11.731], [3.676, 6.369, 9.211], [-2.796, 4.971, 11.367], [3.815, 6.269, 11.636], [1.365, 4.856, 11.633], [-2.186, 3.764, 6.155], [-2.181, 6.285, 6.188], [-0.004, 5.025, 6.159], [2.182, 3.761, 6.147], [2.177, 6.273, 6.15], [4.353, 5.014, 6.14], [-5.799, 10.065, 8.259], [-1.459, 5.029, 8.261], [0.704, 3.747, 8.262], [-1.477, 10.066, 8.267], [2.907, 5.026, 8.273], [5.09, 3.786, 8.262], [-6.509, 8.713, 10.751], [-2.161, 3.679, 10.52], [-4.318, 9.979, 10.413], [-2.12, 8.739, 10.522], [2.237, 3.695, 10.737], [0.046, 9.976, 11.214], [1.406, 7.594, 9.272], [-2.854, 7.442, 11.291], [3.512, 1.233, 9.215], [1.438, 2.383, 11.363], [3.621, 3.769, 11.73], [1.496, 10.146, 9.211], [-4.976, 8.747, 11.367], [1.635, 10.045, 11.637], [-0.815, 8.632, 11.634]], "held_atoms": [0, 1, 2, 3, 4, 5, 6, 7, 8, 9, 10, 11, 12, 13, 14, 15, 16, 17, 18, 19, 20, 21, 22, 23], "kicked_atoms": [73], "direction_of_the_kick": [0, 0, 1], "moves_of_over_0.2_Å_by_the_end_of_the_trial_at_2.684_eV": {"H 42": [0.02, 0.0, 0.64], "H 73": [0.43, -0.75, 2.8]}}, "run_times": ["r²SCAN relaxation in VASP (78 atoms): 2,568 s on 32 vCPUs (Intel Xeon).", "single point in VASP (r²SCAN), 7 runs (77 to 78 atoms): 452 to 1,922 s each on 32 vCPUs (AMD EPYC, Intel Xeon).", "single points of a free atom or molecule in VASP, in several spin states (r²SCAN) (1 atoms): 19 s on 16 vCPUs (Intel Xeon).", "a leg of a r²SCAN trajectory in VASP, 6 runs (78 atoms): 1,682 to 5,252 s each on 32 vCPUs (AMD EPYC, Intel Xeon).", "single points in VASP (r²SCAN, r²SCAN+rVV10, PBEsol, RPBE), 2 runs (77 to 78 atoms): 504 to 583 s each on 32 vCPUs (AMD EPYC, Intel Xeon).", "single points of a free atom or molecule in VASP, in several spin states (r²SCAN, r²SCAN+rVV10, PBEsol, RPBE) (1 atoms): 44 s on 16 vCPUs (Intel Xeon).", "r²SCAN single point in VASP, with Bader's charges by critic2 (78 atoms): 273 s on 32 vCPUs (AMD EPYC)."]}